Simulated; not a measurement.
{"formula": "Bi4Sb2S9", "space_group": "C2/c", "property": "large polarons", "method": {"name": "r²SCAN+rVV10, by Fröhlich's model and Feynman's solution of it, from the band masses, the Born charges and the vibrations at Γ, with the response to a field in r²SCAN", "program": "dft", "known_error": "In our tests on six simple semiconductors and halides, the electrons' coupling lay within 20% of the value that follows from measurements in five (listed by Devreese, arXiv:cond-mat/0004497) and was half of it in CuCl (whose measured phonon we took from memory), and holes, edges of d or f bands and compounds of Pb, Bi or Po weren't tested."}, "notes": ["Spin–orbit coupling is left out. Where an edge is made of the levels of Bi or Sb, other than s levels, it can change that carrier's mass severalfold, and the other values change with the mass.", "Masses are in electron masses, at the polar phonons' energy from each band edge, and α is the Fröhlich coupling. The model leaves out short-range forces, which can trap a carrier whatever its α.", "Here k is in the reciprocal vectors of the cell that is given.", "The remaining notes are on the crystal's structure and ground state.", "Without spin–orbit coupling, the gap in r²SCAN+rVV10 of a compound of Pb, Bi or Po can be far wider than the real one, as it is in PbTe and Bi₂Te₃.", "With spin–orbit coupling a gap in r²SCAN+rVV10 is usually too narrow, so it needn't be nearer the real one than the gap without."], "caution": "Some of these results are doubtful; see the notes after them.", "values": {"electron_frohlich_coupling": 0.92, "electron_polaron_binding_meV": 26, "electron_polaron_mass_m_e": 0.36, "hole_frohlich_coupling": 1.67, "hole_polaron_binding_meV": 46, "hole_polaron_mass_m_e": 1.4, "mean_longitudinal_polar_phonon_meV": 27}, "structure": {"cell": {"a": 11.401, "b": 7.698, "c": 18.958, "beta": 88.01}, "sites": [["Bi", "8f", 0.166, 0.0097, 0.4803], ["Bi", "8f", 0.163, 0.0125, 0.6793], ["Sb", "8f", 0.0095, 0.5002, 0.8457], ["S", "4e", 0, 0.7368, 0.25], ["S", "8f", 0.0174, 0.1599, 0.0731], ["S", "8f", 0.1506, 0.3332, 0.2657], ["S", "8f", 0.1582, 0.2522, 0.5791], ["S", "8f", 0.1767, 0.3496, 0.9035]], "relaxed_in": "r²SCAN+rVV10", "starting_structure": "a calculated one from the Alexandria database"}, "ground_state": {"method": "r²SCAN+rVV10", "program": "dft", "energy_above_hull_meV_per_atom": 75, "magnetic_order": "none"}, "notes_on_the_results": {"notes": ["ε∞ is 10.02 and ε₀ is 33.6, and 1/ε∞ − 1/ε₀, as a mean over directions, is 0.0700. The longitudinal polar modes that screen most lie between 9 and 39 meV. One mean stands for them only roughly.", "Electrons, at a point near k = (0.94, 0, −0.21): the conductivity mass is 0.29, and α uses ⟨√m⟩² = 0.32. Summed over the polar modes, α is 0.92, and with a mean phonon of 28 meV the length √(ħ/2mω) is 20.7 Å. The polaron is bound by 25.7 meV, and its mass is 0.36. With the band's anisotropy, the coupling adds to the polaron's mass, to first order, as α = 1.07 would in a round band. By direction and band, the masses run from about 0.15 to 0.81 or more, so one mass stands for them only roughly.", "Holes, at a point near k = (0, 0.1, 0): the conductivity mass is 0.99, and α uses ⟨√m⟩² = 1.1. Summed over the polar modes, α is 1.67, and with a mean phonon of 27 meV the length √(ħ/2mω) is 11.6 Å. The polaron is bound by 46.3 meV, and its mass is 1.4. With the band's anisotropy, the coupling adds to the polaron's mass, to first order, as α = 1.88 would in a round band. By direction and band, the masses run from about 0.57 to 2.9 or more, so one mass stands for them only roughly.", "Each band within 0.12 eV of an edge is calculated out to 0.4 Å⁻¹ from it, and interpolated smoothly between the calculated directions. The conductivity mass is from the carriers' mean squared speed in those bands, by Boltzmann's weights. Their kT is set to two fifths of the phonons' energy, so that a parabolic band's current would be carried at that energy.", "For the coupling and the range of masses, a band is taken as a parabola in each direction, which understates α and the polaron's mass where it flattens further out. Where it doesn't reach the phonons' energy, the parabola is fitted where it comes nearest to that, and is rough. In the coupling, a split-off band counts by its Boltzmann factor at 300 K, or is left out if it's over 0.04 eV away and flat in some direction. A polaron's mass is the conductivity mass times the factor that Feynman's whole solution gives for the ellipsoid that best fits its band.", "With so narrow a calculated gap, ε∞ and a light band's mass can be far off, and the polarons' values with them.", "The remaining notes are on the crystal's structure and ground state.", "The ground state's band edges weren't searched for again with spin–orbit coupling, so its gap with that may be too wide."]}, "run_times": {"this_property": ["r²SCAN+rVV10 finite-difference Γ-point phonons with their ground state (30 atoms, 24 k-points): 7.8 min on 16 vCPUs (AMD EPYC).", "r²SCAN DFPT permittivity and Born charges with their ground state (30 atoms, 24 k-points, further k-points of its own for the field's response): 10 s on one H100 GPU.", "r²SCAN+rVV10 single point with band energies, 4 runs (30 atoms, 15 k-points): from 11 s (bands at 1 k-point) to 1.9 min (bands at 196 k-points) on 16 vCPUs (AMD EPYC), summing to 4.0 min.", "r²SCAN+rVV10 single point with band energies (30 atoms, 15 k-points, bands at 197 k-points): 80 s on 16 vCPUs (Intel Xeon).", "Together these used 3.5 vCPU-hours and 10 s of an H100."]}}